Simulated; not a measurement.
{"material": "Hf0.5Zr0.5O2 with Sc on 3.12% of the cation sites and F on 1.56% of the anion sites, stress-free", "series": ["Hf0.5Zr0.5O2 with 1 X on cation sites and 1 F on anion sites, in a cell of 32 formula units, stress-free: the element X changes", "Fluorite oxides with 1 Sc on cation sites and 1 F on anion sites, in a cell of 32 formula units, stress-free: the host changes", "Hf0.5Zr0.5O2 with 1 Sc on cation sites and 1 X on anion sites, in a cell of 32 formula units, stress-free: the element X changes", "Hf0.5Zr0.5O2 with n Sc on cation sites and n F on anion sites, in a cell of 32 formula units, stress-free: the number n changes"], "method": "Plane-wave PAW DFT in our DFT code, with static nuclei, in a neutral periodic cell of 32 formula units, Zr16Hf15ScO63F. Structures were searched with the learned potential PET-MAD, which also proposed the steps, and relaxed on r²SCAN+rVV10's forces at the k-point (¼, ¼, ¼). Values in r²SCAN, PBEsol and LDA are each relaxed again in that functional, on its own lattice, and HSE06's are single points on the r²SCAN+rVV10 structures. Energies, gaps and charges are taken on four k-points that include Γ, after a search for lower electronic states, which also tries spin in the main method, and in the others if the gap is narrow. A gap is between the last filled and the first empty level there, a defect's included. The smooth cutoff is centred at 570 eV, or 510 eV in HSE06. The cell's edges are free and its angles held, but for the monoclinic phase's own. The polar phase's long axis is a, its polar and spacer layers alternate along b, and its polar axis is c. Space groups are those of the pure oxides. Each phase was tested for a plateau by relaxing its atoms further, towards 0.001 eV/Å, and then its cell if they moved, and any fall of over 0.5 meV per formula unit was kept. The cations are in one fixed quasi-random arrangement. Coordinations are Hoppe's effective ones, with their weighted bond lengths. PET-MAD tried each compensating vacancy or guest anion on each site in turn, separately in each stress-free phase. The search for the tetragonal phase leans against forms in which Hf and Zr lose their eighth bond, and of two searches for a sevenfold phase, one that keeps it whole is preferred to one that half collapses. Two cells' levels are lined up by the mean electrostatic potential at their O atoms. There is no vibrational, surface or interface energy.", "known_errors": ["The checks against measurements give mean differences, for r²SCAN+rVV10 unless another method is named. Our marks were set beforehand. A value's is in brackets, and changes between compositions or stresses have to be within 50% of their size, with 80% going the right way.", "The polar phase's lattice constants, against measured ones of HfO2 with Ce, Y or Zr and of ZrO2: 0.6% off on 16 values (mark 1%). This met our marks.", "The HSE06 gap, against a film of Hf0.5Zr0.5O2: 6% too high on 1 value (mark 10%). This met our marks.", "The tetragonal phase's energy over the monoclinic's at 0 K, against the heats of that change in hot HfO2 and ZrO2: 28% too high on 2 values (mark 30%); the change is 98% off. This missed our marks.", "Whether the dopants with which one lab found a high remanent polarisation (Y, La, Sr, Ba, Nd, Sm and Er) favour polar over monoclinic HfO2, at 6.25%, more than those with a low one (Al, Ga, In, Mg, Co and Ni): 42 of 42 pairs go the right way. This met our marks. The order within either group wasn't tested.", "Which way HfO2's phases move with more Y, Sr, Ba, Mg or Ce, against experiment: 5 of 6 go the right way. This met our marks. The wrong one is Mg's.", "Other dopants weren't checked, nor the effects of vacancies or strain.", "VASP's r²SCAN+rVV10 differs by 6% on 23 energies (of 36 meV per formula unit on average).", "In undoped crystals, on 33 energies (of 47 meV per formula unit on average), the differences from the RPA are 6% for r²SCAN+rVV10, 33% for r²SCAN, 13% for PBEsol, 35% for LDA and 50% for HSE06.", "A doped cell's stress-free phases are searched twice, the second time harder. So a lower form may remain.", "Another quasi-random arrangement of the dopants changed 84 energies between phases by 24% on average, and 28 meV per formula unit at most."], "doubts": ["Some of these results are doubtful; see the notes after them."], "energy_over_the_polar_phase_meV_per_formula_unit": {"monoclinic (P2₁/c)": {"r²SCAN+rVV10": -37.7, "r²SCAN": -54.5, "PBEsol": -55.2, "LDA": -42.9, "HSE06": -64.8, "methods_agree_on_the_sign": "yes"}, "antipolar orthorhombic (Pbca)": {"r²SCAN+rVV10": -15.5, "r²SCAN": -11.8, "PBEsol": -12.7, "LDA": -14.6, "HSE06": -9.2, "methods_agree_on_the_sign": "yes"}, "tetragonal (P4₂/nmc)": {"r²SCAN+rVV10": 56.9, "r²SCAN": 59.3, "PBEsol": 53.4, "LDA": 42.1, "HSE06": 57.3, "methods_agree_on_the_sign": "yes"}, "non-polar orthorhombic (Pbcn)": {"r²SCAN+rVV10": 92.3, "r²SCAN": 50.9, "PBEsol": 88.6, "HSE06": 23.5, "methods_agree_on_the_sign": "yes among these, but there is no value in LDA"}}, "lowest_of_these": {"r²SCAN+rVV10": "monoclinic", "r²SCAN": "monoclinic", "PBEsol": "monoclinic", "LDA": "monoclinic", "HSE06": "monoclinic"}, "changes": {"from": "Hf0.5Zr0.5O2, stress-free", "the monoclinic (P2₁/c) phase's energy over the polar phase's, in meV per formula unit": {"r²SCAN+rVV10": 1.2, "r²SCAN": 1.2, "PBEsol": 1.2, "LDA": 1.3, "HSE06": 0.8, "methods_agree_on_the_sign": "too close to tell"}, "the antipolar orthorhombic (Pbca) phase's energy over the polar phase's, in meV per formula unit": {"r²SCAN+rVV10": 1.3, "r²SCAN": 1.2, "PBEsol": 1.3, "LDA": 1.3, "HSE06": 1.3, "methods_agree_on_the_sign": "too close to tell"}, "the tetragonal (P4₂/nmc) phase's energy over the polar phase's, in meV per formula unit": {"r²SCAN+rVV10": 3.0, "r²SCAN": 2.9, "PBEsol": 2.9, "LDA": 2.9, "HSE06": 3.1, "methods_agree_on_the_sign": "yes"}, "the non-polar orthorhombic (Pbcn) phase's energy over the polar phase's, in meV per formula unit": {"r²SCAN+rVV10": 4.0, "r²SCAN": 4.4, "PBEsol": 3.1, "HSE06": 4.0, "methods_agree_on_the_sign": "yes among these, but there is no value in LDA"}, "the polar phase's gap, in eV": {"r²SCAN+rVV10": -0.03, "r²SCAN": -0.03, "PBEsol": -0.02, "LDA": -0.02, "HSE06": -0.03, "methods_agree_on_the_sign": "too close to tell"}, "the polar phase's last filled and first empty levels, in eV": {"HSE06": [0.0, -0.03]}}, "phases": {"polar orthorhombic (Pca2₁)": {"search": "PET-MAD relaxed 91 starts, of which 91 kept this phase, and r²SCAN+rVV10 refined 10.", "r²SCAN+rVV10": {"a_b_c_A": [5.249, 5.04, 5.066], "volume_per_cation_site_A3": 33.5, "by_element": {"Sc": {"coordination": 6.8, "bond_A": 2.146, "bader_charge_e": 2.14}, "Hf": {"coordination": 6.8, "bond_A": 2.132, "bader_charge_e": 2.73}, "Zr": {"coordination": 6.8, "bond_A": 2.145, "bader_charge_e": 2.69}, "O": {"coordination": 3.4, "bond_A": 2.137, "bader_charge_e": -1.35}, "F": {"coordination": 2.9, "bond_A": 2.209, "bader_charge_e": -0.82}}, "mean_anion_shifts_from_fluorite_A": {"tetragonal_along_a": 0.353, "polar_along_c": 0.286, "antipolar_along_c": 0.284}, "rms_shift_from_the_pure_phase_A": 0.04}, "r²SCAN": {"a_b_c_A": [5.265, 5.05, 5.081]}, "PBEsol": {"a_b_c_A": [5.241, 5.034, 5.059]}, "LDA": {"a_b_c_A": [5.196, 4.996, 5.017]}, "gap_eV": {"r²SCAN+rVV10": 4.55, "r²SCAN": 4.55, "PBEsol": 4.01, "LDA": 4.03, "HSE06": 5.69}, "lowest_sites_found": [{"what": "F", "bonded_sites": ["Hf", "Sc", "Zr"], "nearest_dopant_A": 2.0}]}, "monoclinic (P2₁/c)": {"search": "PET-MAD relaxed 91 starts, of which 91 kept this phase, and r²SCAN+rVV10 refined 8.", "r²SCAN+rVV10": {"a_b_c_A": [5.279, 5.113, 5.204], "angles_deg": [90.0, 90.0, 99.2], "volume_per_cation_site_A3": 34.66, "by_element": {"Sc": {"coordination": 6.8, "bond_A": 2.146, "bader_charge_e": 2.14}, "Hf": {"coordination": 6.7, "bond_A": 2.127, "bader_charge_e": 2.72}, "Zr": {"coordination": 6.7, "bond_A": 2.14, "bader_charge_e": 2.68}, "O": {"coordination": 3.4, "bond_A": 2.134, "bader_charge_e": -1.35}, "F": {"coordination": 2.9, "bond_A": 2.188, "bader_charge_e": -0.81}}}, "r²SCAN": {"a_b_c_A": [5.316, 5.138, 5.198], "angles_deg": [90.0, 90.0, 99.4]}, "PBEsol": {"a_b_c_A": [5.285, 5.115, 5.19], "angles_deg": [90.0, 90.0, 99.6]}, "LDA": {"a_b_c_A": [5.232, 5.07, 5.156], "angles_deg": [90.0, 90.0, 99.6]}, "gap_eV": {"r²SCAN+rVV10": 4.31, "r²SCAN": 4.31, "PBEsol": 3.74, "LDA": 3.74, "HSE06": 5.41}, "last_filled_and_first_empty_levels'_shifts_from_the_polar_phase_eV": {"HSE06": [0.01, -0.27]}, "lowest_sites_found": [{"what": "F", "bonded_sites": ["Hf", "Sc", "Zr"], "nearest_dopant_A": 2.0}]}, "antipolar orthorhombic (Pbca)": {"search": "PET-MAD relaxed 91 starts, of which 91 kept this phase, and r²SCAN+rVV10 refined 10.", "r²SCAN+rVV10": {"a_b_c_A": [5.238, 5.012, 5.069], "volume_per_cation_site_A3": 33.27, "by_element": {"Sc": {"coordination": 7.0, "bond_A": 2.15, "bader_charge_e": 2.14}, "Hf": {"coordination": 6.9, "bond_A": 2.134, "bader_charge_e": 2.73}, "Zr": {"coordination": 6.8, "bond_A": 2.148, "bader_charge_e": 2.69}, "O": {"coordination": 3.5, "bond_A": 2.138, "bader_charge_e": -1.35}, "F": {"coordination": 2.9, "bond_A": 2.216, "bader_charge_e": -0.82}}}, "r²SCAN": {"a_b_c_A": [5.248, 5.026, 5.083]}, "PBEsol": {"a_b_c_A": [5.232, 5.007, 5.062]}, "LDA": {"a_b_c_A": [5.192, 4.968, 5.019]}, "gap_eV": {"r²SCAN+rVV10": 4.52, "r²SCAN": 4.5, "PBEsol": 3.96, "LDA": 3.98, "HSE06": 5.66}, "last_filled_and_first_empty_levels'_shifts_from_the_polar_phase_eV": {"HSE06": [-0.12, -0.15]}, "lowest_sites_found": [{"what": "F", "bonded_sites": ["Hf", "Hf", "Sc"], "nearest_dopant_A": 2.0}]}, "tetragonal (P4₂/nmc)": {"search": "PET-MAD relaxed 91 starts, of which 91 kept this phase, and r²SCAN+rVV10 refined 18.", "r²SCAN+rVV10": {"a_b_c_A": [5.188, 5.066, 5.066], "volume_per_cation_site_A3": 33.28, "by_element": {"Sc": {"coordination": 6.1, "bond_A": 2.126, "bader_charge_e": 2.14}, "Hf": {"coordination": 6.6, "bond_A": 2.14, "bader_charge_e": 2.74}, "Zr": {"coordination": 6.7, "bond_A": 2.154, "bader_charge_e": 2.7}, "O": {"coordination": 3.3, "bond_A": 2.146, "bader_charge_e": -1.36}, "F": {"coordination": 2.9, "bond_A": 2.216, "bader_charge_e": -0.82}}, "rms_shift_from_the_pure_phase_A": 0.05, "share_of_Hf_and_Zr_with_eight_bonds_of_those_that_vacancies_allow": 1}, "r²SCAN": {"a_b_c_A": [5.214, 5.077, 5.077]}, "PBEsol": {"a_b_c_A": [5.173, 5.058, 5.058]}, "LDA": {"a_b_c_A": [5.106, 5.018, 5.018]}, "gap_eV": {"r²SCAN+rVV10": 4.78, "r²SCAN": 4.8, "PBEsol": 4.19, "LDA": 4.13, "HSE06": 5.91}, "last_filled_and_first_empty_levels'_shifts_from_the_polar_phase_eV": {"HSE06": [-0.15, 0.06]}, "lowest_sites_found": [{"what": "F", "bonded_sites": ["Hf", "Hf", "Sc", "Zr"], "nearest_dopant_A": 2.1}]}, "non-polar orthorhombic (Pbcn)": {"search": "PET-MAD relaxed 91 starts, of which 91 kept this phase, and r²SCAN+rVV10 refined 12.", "r²SCAN+rVV10": {"a_b_c_A": [5.689, 4.953, 5.206], "volume_per_cation_site_A3": 36.67, "by_element": {"Sc": {"coordination": 5.9, "bond_A": 2.095, "bader_charge_e": 2.15}, "Hf": {"coordination": 5.8, "bond_A": 2.08, "bader_charge_e": 2.74}, "Zr": {"coordination": 5.8, "bond_A": 2.095, "bader_charge_e": 2.7}, "O": {"coordination": 2.9, "bond_A": 2.087, "bader_charge_e": -1.36}, "F": {"coordination": 2.9, "bond_A": 2.216, "bader_charge_e": -0.82}}}, "r²SCAN": {"a_b_c_A": [5.732, 4.946, 5.23]}, "PBEsol": {"a_b_c_A": [5.695, 4.945, 5.201]}, "gap_eV": {"r²SCAN+rVV10": 5.1, "r²SCAN": 5.06, "PBEsol": 4.53, "HSE06": 6.24}, "last_filled_and_first_empty_levels'_shifts_from_the_polar_phase_eV": {"HSE06": [-0.39, 0.16]}, "lowest_sites_found": [{"what": "F", "bonded_sites": ["Hf", "Sc", "Zr"], "nearest_dopant_A": 2.0}]}}, "r²SCAN+rVV10_structure_of_the_polar_phase": {"cell_A": [[10.498, 0.0, 0.0], [0.0, 10.079, 0.0], [0.0, 0.0, 10.132]], "fractional_positions": {"Sc": "0.0223 0.0199 0.0056", "Hf": "0.0164 0.0094 0.4993; 0.9838 0.2392 0.7500; 0.0167 0.5070 0.4986; 0.9847 0.7429 0.2511; 0.2662 0.2409 0.5001; 0.2667 0.7416 0.4996; 0.4835 0.2415 0.2505; 0.4843 0.2404 0.7495; 0.5141 0.5072 0.0009; 0.5161 0.5082 0.5007; 0.4832 0.7410 0.2508; 0.7353 0.0102 0.7498; 0.7673 0.2394 0.9989; 0.7661 0.2407 0.5001; 0.7584 0.7382 0.0045", "Zr": "0.9843 0.2411 0.2493; 0.0141 0.5095 0.0001; 0.9864 0.7377 0.7420; 0.2329 0.0079 0.2497; 0.2323 0.0089 0.7512; 0.2658 0.2418 0.9985; 0.2346 0.5092 0.2494; 0.2344 0.5070 0.7501; 0.2640 0.7440 0.9995; 0.5163 0.0091 0.9998; 0.5158 0.0095 0.4993; 0.4842 0.7416 0.7497; 0.7360 0.0097 0.2478; 0.7345 0.5067 0.2515; 0.7342 0.5065 0.7518; 0.7650 0.7421 0.5001", "O": "0.1339 0.1467 0.1262; 0.1169 0.1452 0.3765; 0.1319 0.1449 0.6243; 0.1194 0.1510 0.8741; 0.0649 0.4122 0.1815; 0.1830 0.4098 0.4321; 0.0647 0.4103 0.6809; 0.1845 0.4141 0.9337; 0.1324 0.6466 0.1258; 0.1167 0.6455 0.3759; 0.1333 0.6444 0.6236; 0.1130 0.6466 0.8746; 0.0667 0.9103 0.1842; 0.1842 0.9110 0.4339; 0.0639 0.9107 0.6802; 0.1811 0.9109 0.9296; 0.3843 0.1062 0.1251; 0.3667 0.1072 0.3750; 0.3834 0.1069 0.6247; 0.3685 0.1056 0.8744; 0.3167 0.3398 0.1816; 0.4329 0.3406 0.4311; 0.3157 0.3383 0.6810; 0.4341 0.3405 0.9284; 0.3843 0.6058 0.1255; 0.3669 0.6062 0.3757; 0.3832 0.6052 0.6242; 0.3653 0.6061 0.8758; 0.3176 0.8393 0.1819; 0.4337 0.8396 0.4304; 0.3153 0.8392 0.6800; 0.4342 0.8405 0.9308; 0.6331 0.1465 0.1248; 0.6173 0.1466 0.3749; 0.6337 0.1457 0.6254; 0.6180 0.1449 0.8745; 0.5645 0.4106 0.1815; 0.6829 0.4101 0.4327; 0.5649 0.4102 0.6813; 0.6836 0.4108 0.9335; 0.6319 0.6444 0.1267; 0.6152 0.6448 0.3764; 0.6339 0.6432 0.6268; 0.6139 0.6437 0.8785; 0.5674 0.9089 0.1807; 0.6846 0.9114 0.4312; 0.5671 0.9113 0.6818; 0.6887 0.9096 0.9309; 0.8823 0.1082 0.1244; 0.8673 0.1055 0.3758; 0.8829 0.1046 0.6240; 0.8668 0.1067 0.8730; 0.8160 0.3409 0.1784; 0.9316 0.3406 0.4309; 0.8153 0.3382 0.6804; 0.9320 0.3424 0.9275; 0.8826 0.6085 0.1246; 0.8674 0.6059 0.3754; 0.8844 0.6033 0.6239; 0.8640 0.6156 0.8756; 0.8170 0.8395 0.1786; 0.9342 0.8400 0.4316; 0.8171 0.8394 0.6843", "F": "0.9352 0.8429 0.9344"}}, "notes_on_the_results": {"doubts": ["In LDA, the Pbcn phase relaxed to a structure nearer to the polar phase. It ended 0.04 Å rms from the pure polar phase, with 0 atoms over 0.7 Å from its sites, and 1% of the way to another variant of it."]}, "run_times": ["one phase's search with PET-MAD, and its r²SCAN+rVV10 relaxations in our DFT code, 10 runs (96 atoms): 428 to 2,802 s each on 8 vCPUs (AMD EPYC, AMD EPYC 9755, Intel Xeon).", "tighter r²SCAN+rVV10 relaxations of the phases in our DFT code, 5 runs (96 atoms): 59 to 108 s each on 8 vCPUs (AMD EPYC 9755, Intel Xeon 6975P-C, Intel Xeon Platinum 8488C).", "r²SCAN+rVV10 single points in our DFT code, with a search for lower electronic states and Bader charges (96 atoms): 2,403 s on 8 vCPUs (AMD EPYC 9755).", "the phases, bands and saddle relaxed again in r²SCAN, in our DFT code, with steps from PET-MAD (96 atoms): 1,840 s on 8 vCPUs (AMD EPYC 9755).", "tighter r²SCAN relaxations of the phases in our DFT code (96 atoms): 382 s on 8 vCPUs (AMD EPYC 9755).", "r²SCAN single points in our DFT code, with a search for lower electronic states (96 atoms): 822 s on 8 vCPUs (AMD EPYC 9755).", "the phases, bands and saddle relaxed again in PBEsol, in our DFT code, with steps from PET-MAD (96 atoms): 1,015 s on 8 vCPUs (AMD EPYC 9755).", "tighter PBEsol relaxations of the phases in our DFT code (96 atoms): 288 s on 8 vCPUs (AMD EPYC 9755).", "PBEsol single points in our DFT code, with a search for lower electronic states (96 atoms): 218 s on 8 vCPUs (AMD EPYC 9755).", "the phases, bands and saddle relaxed again in LDA, in our DFT code, with steps from PET-MAD (96 atoms): 1,506 s on 8 vCPUs (AMD EPYC 9755).", "tighter LDA relaxations of the phases in our DFT code (96 atoms): 186 s on 8 vCPUs (AMD EPYC 9755).", "LDA single points in our DFT code, with a search for lower electronic states (96 atoms): 173 s on 8 vCPUs (AMD EPYC 9755).", "HSE06 single points in our DFT code, with a search for lower electronic states, 2 runs (96 atoms): 76 to 97 s each on one H100.", "r²SCAN+rVV10 single points in our DFT code, with a search for lower electronic states (96 atoms): 188 s on 8 vCPUs (AMD EPYC 9755)."]}